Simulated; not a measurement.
{"formula": "Sb3SCl7", "space_group": "Cm", "property": "relaxed structure and formation energy", "method": {"name": "r²SCAN+rVV10", "program": "dft", "known_error": "On crystals of molecules or chains in our tests, it missed measured formation enthalpies by 0.07 eV per atom and volumes by 3% on average. Its competing phases and elements may have used any of our builds. Put on one zero, their energies agreed within 0.13 meV per atom in nine of ten, but about one magnetic run in fifty ended in another state."}, "notes": ["The values with spin–orbit coupling rest on a further run, with no atom moved. All the others leave it out.", "The hull is built from a list of measured and predicted phases of these elements, in the same method. Most of those were relaxed by a learned potential and then loosely by DFT, which in a few left the potential's cell as it was.", "A label such as Sb1 counts that element's sites, in the structure's order.", "The formation energy is relative to rhombohedral Sb, orthorhombic S₈ and Cl₂ molecules.", "Our list of phases has no other structure of this formula, so none was compared.", "The gap of a halide in r²SCAN+rVV10 is typically 25 to 35% too narrow, by our tests."], "values": {"formation_energy_eV_per_atom": -0.926, "energy_above_hull_meV_per_atom": 60, "cohesive_energy_eV_per_atom": 2.8, "band_gap_eV": 2.7, "gap_is_direct": false, "least_direct_gap_eV": 2.9, "density_g_per_cm3": 3.22, "volume_Å3_per_atom": 30.26, "magnetic_order": "none", "formation_energy_with_spin_orbit_eV_per_atom": -0.917, "band_gap_with_spin_orbit_eV": 2.63, "least_direct_gap_with_spin_orbit_eV": 2.81, "dimensions_of_bonding": 1, "is_polar": true, "nearest_neighbours_Å": {"Sb–Cl": 2.39, "Sb–S": 2.52}, "neighbours": {"Sb1": "5 Cl (2 at 2.41, 2 at 3.11 and 1 at 3.19 Å) and 1 S at 2.52 Å [SbCl₂S trigonal pyramid]", "Sb2": "4 Cl (1 at 2.39, 2 at 2.67 and 1 at 2.82 Å) and 1 S at 2.64 Å", "S": "3 Sb (1 at 2.52 and 2 at 2.64 Å)", "Cl1 and Cl2": "2 Sb at 2.67 Å (91 to 96° apart)", "Cl3": "3 Sb (2 at 2.82 and 1 at 3.19 Å, the nearest two 90° apart)", "Cl4": "2 Sb at 2.39 and 3.11 Å (92° apart)", "Cl5": "1 Sb at 2.41 Å"}, "shortest_distances_of_other_pairs_Å": {"Sb–Sb": 3.83}, "lowest_mixture_of_other_formulas": [{"formula": "SbCl3", "space_group": "Pnma", "share_of_atoms": 0.727, "formation_energy_eV_per_atom": -1.099, "structure_is_from": "the Materials Project"}, {"formula": "SbSCl", "space_group": "Pnma", "share_of_atoms": 0.273, "formation_energy_eV_per_atom": -0.685, "structure_is_by_analogy": true}], "energy_above_that_mixture_meV_per_atom": 60}, "structure": {"cell": {"a": 11.454, "b": 7.798, "c": 9.327, "beta": 126.95}, "sites": [["Sb", "2a", 0, 0, 0], ["Sb", "4b", 0.2319, 0.2453, 0.469], ["S", "2a", 0.0349, 0, 0.2937], ["Cl", "2a", 0.436, 0, 0.6188], ["Cl", "2a", 0.538, 0, 0.3063], ["Cl", "2a", 0.9498, 0, 0.6241], ["Cl", "4b", 0.2511, 0.2628, 0.2286], ["Cl", "4b", 0.3219, 0.2737, 0.8877]], "relaxed_in": "r²SCAN+rVV10", "before_relaxation": {"source": "a guess, made by putting other elements into a known structure and scaling its cell", "space_group": "Cm", "cell": {"a": 13.329, "b": 7.995, "c": 10.054, "beta": 131.33}, "sites": [["Sb", "2a", 0, 0, 0], ["Sb", "4b", 0.2422, 0.2465, 0.4727], ["S", "2a", 0.0402, 0, 0.2975], ["Cl", "2a", 0.4227, 0, 0.6137], ["Cl", "2a", 0.5664, 0, 0.3325], ["Cl", "2a", 0.9368, 0, 0.6321], ["Cl", "4b", 0.2361, 0.2617, 0.2287], ["Cl", "4b", 0.3364, 0.2784, 0.8741]]}}, "notes_on_the_results": {"notes": ["DFT reaches this structure both by itself and after a learned potential has taken the relaxation's first steps. No distortion of lower symmetry was looked for, except any that an order of spins or orbitals brings, so the crystal may be unstable against one.", "Through its 1 S and 5 Cl, Sb1 shares edges with 2 Sb, and corners with 2 Sb (Sb–Cl–Sb 95°). Through its 1 S and 4 Cl, Sb2 shares edges with 3 Sb, and a corner with 1 Sb (Sb–Cl–Sb 95°).", "The strongest bonds, judged by their lengths, form chains, and the shortest contact between those is Sb–Cl at 3.19 Å.", "No moments survive from a start with parallel spins.", "The band gap is indirect, from the zone-boundary point k = (0.5, 0.5, −0.5) to the zone-boundary point k = (1, 0, −0.5). The least direct gap lies at the zone-boundary point k = (0, 0, 0.5). Here k is in the reciprocal axes of the conventional cell."]}, "run_times": {"relaxation_and_ground_state": ["The learned potential PET-MAD, first guess at the structure, which DFT may not use (11 atoms): 11 s on 4 vCPUs (AMD EPYC).", "r²SCAN+rVV10 single point, 3 runs (11 atoms): from 14 s (24 k-points) to 26 s (3×3×3 k-mesh, spin-polarised) on 4 vCPUs (Intel Xeon), summing to 62 s.", "r²SCAN+rVV10 relaxation, 2 runs (11 atoms): 8 s (120 k-points, 2 steps) and 22 s (36 k-points, 12 steps) on 16 vCPUs.", "r²SCAN+rVV10 relaxation, 2 runs (11 atoms, 18 k-points): 26 s (6 steps) and 31 s (8 steps) on 4 vCPUs (Intel Xeon).", "r²SCAN+rVV10 single point with band energies, 3 runs (11 atoms, 36 k-points): from 9 s (bands at 30 k-points) to 32 s (bands at 43 k-points) on 16 vCPUs (Intel Xeon), summing to 54 s.", "r²SCAN+rVV10+SOC single point with band energies (11 atoms, 24 k-points, bands at 11 k-points): 12 s on 16 vCPUs (Intel Xeon).", "Together these used 34 vCPU-minutes."]}}